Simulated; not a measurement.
{"formula": "KTl3Mn2Cl9", "space_group": "P-3m1", "property": "relaxed structure and formation energy", "method": {"name": "r²SCAN+U+rVV10 (U = 1.7 eV on Mn)", "program": "our DFT code", "known_error": "On oxides and halides with a U in our tests, it missed measured formation enthalpies by 0.03 eV per atom and volumes by 2% on average. Its competing phases and elements may have used any of our builds. Put on one zero, their energies agreed within 0.13 meV per atom in nine of ten, but about one magnetic run in fifty ended in another state."}, "notes": ["A learned potential took the relaxation's first steps, and DFT finished it. No distortion of lower symmetry was looked for, except any that an order of spins or orbitals brings, so the crystal may be unstable against one.", "The values with spin–orbit coupling rest on a further run, with no atom moved and the spins started along c. All the others leave it out. In our tests on six compounds, our DFT code and VASP differed by 0.01 eV per atom on average in the coupling's effect on the formation energy.", "The hull is built from a list of measured and predicted phases of these elements, in the same method. Most of those were relaxed by a learned potential and then loosely by DFT, which in a few left the potential's cell as it was.", "The energies of the metals with a U, and of O₂, F₂ and Cl₂, each have a shift that is fitted to measured formation enthalpies.", "The states at the Fermi level are averaged over about 0.1 eV.", "A label such as Tl1 counts that element's sites, in the structure's order.", "The formation energy is relative to bcc K, hcp Tl, Mn's fitted energy and Cl₂'s fitted energy.", "Our list of phases has no other structure of this formula, so none was compared.", "r²SCAN+U+rVV10 can choose the wrong magnetic order, or give one to a crystal that really has none."], "caution": "Some of these results are doubtful; see the notes after them.", "values": {"formation_energy_eV_per_atom": -1.414, "energy_above_hull_meV_per_atom": 79, "band_gap_eV": 0.0, "states_at_fermi_level_per_eV_per_atom": 0.15, "unenhanced_sommerfeld_coefficient_mJ_per_K2_per_mol_of_atoms": 0.35, "density_g_per_cm3": 4.24, "volume_Å3_per_atom": 28.25, "magnetic_order": "ferromagnetic", "kind_of_order_is_decided_in_this_method": false, "net_moment_μB_per_formula_unit": 9.0, "formation_energy_with_spin_orbit_eV_per_atom": -1.375, "band_gap_with_spin_orbit_eV": 0.0, "states_at_fermi_level_with_spin_orbit_per_eV_per_atom": 0.15, "dimensions_of_bonding": 3, "is_polar": false, "nearest_neighbours_Å": {"Mn–Cl": 2.36, "K–Cl": 3.01, "Tl–Cl": 3.28}, "neighbours": {"K": "6 Cl at 3.01 Å", "Tl1": "12 Cl (6 at 3.44 and 6 at 3.49 Å) [TlCl₁₂ cuboctahedron]", "Tl2": "9 Cl (3 at 3.28 and 6 at 3.50 Å)", "Mn": "6 Cl (3 at 2.36 and 3 at 2.55 Å) [MnCl₆ octahedron, angles 87 to 95°]", "Cl1": "2 Mn at 2.55 Å (180° apart) and 4 Tl (2 at 3.28 and 2 at 3.49 Å)", "Cl2": "1 Mn at 2.36 Å, 1 K at 3.01 Å and 3 Tl (1 at 3.44 and 2 at 3.50 Å)"}, "lowest_mixture_of_other_formulas": [{"formula": "Tl2Cl3", "space_group": "Pnma", "share_of_atoms": 0.333, "formation_energy_eV_per_atom": -1.08, "structure_is_from": "the Materials Project"}, {"formula": "KMnCl3", "space_group": "Pnma", "share_of_atoms": 0.333, "formation_energy_eV_per_atom": -1.919, "structure_is_from": "the Materials Project"}, {"formula": "TlMnCl3", "space_group": "Pnma", "share_of_atoms": 0.333, "formation_energy_eV_per_atom": -1.48, "structure_is_from": "the Materials Project"}], "energy_above_that_mixture_meV_per_atom": 79}, "structure": {"cell": {"a": 6.98, "c": 10.045}, "sites": [["K", "1a", 0, 0, 0], ["Tl", "1b", 0, 0, 0.5], ["Tl", "2d", "1/3", "2/3", 0.2424], ["Mn", "2d", "1/3", "2/3", 0.655], ["Cl", "3f", 0.5, 0, 0.5], ["Cl", "6i", 0.1668, 0.8332, 0.7779]], "relaxed_in": "r²SCAN+U+rVV10 (U = 1.7 eV on Mn)", "before_relaxation": {"source": "a calculated one from the Alexandria database", "space_group": "P-3m1", "cell": {"a": 7.11, "c": 10.169}, "sites": [["K", "1a", 0, 0, 0], ["Tl", "1b", 0, 0, 0.5], ["Tl", "2d", "1/3", "2/3", 0.2484], ["Mn", "2d", "1/3", "2/3", 0.6563], ["Cl", "3f", 0.5, 0, 0.5], ["Cl", "6i", 0.1702, 0.8298, 0.7763]]}}, "notes_on_the_results": {"notes": ["Through its 12 Cl, Tl1 shares faces with 6 Tl and 6 Mn, and corners with 6 Tl. Through its 9 Cl, Tl2 shares faces with 3 Tl and 4 Mn, and corners with 9 Tl. Through its 6 Cl, Mn shares faces with 7 Tl, and corners with 3 Mn (Mn–Cl–Mn 180°). That count leaves out K.", "The magnetic order is undecided, since the lowest states are too close to rank with confidence.", "Occupations of the d shells' natural orbitals, out of 1 for each spin, with U = 1.7 eV on Mn: Mn, majority 1.00 × 3, 0.91 × 2 and minority 0.13 × 2, 0.04 × 3.", "The electrons with a U may settle in several states, and this is the lowest that a search found in this cell.", "Its Fermi level lies about 0.2 eV below a gap of about 2.9 eV, with 1 hole between them for every 15 atoms.", "The crystal comes out as a metal with its U, which suits insulators: a U favours moments, and an order of charges or orbitals that would open a gap can be missed."]}, "run_times": {"relaxation_and_ground_state": ["The learned potential PET-OMat, first guess at the structure, which DFT may not use (15 atoms): 7 s on 4 vCPUs (AMD EPYC).", "Our DFT code, r²SCAN+U+rVV10 single point, 4 runs (15 atoms, spin-polarised): from 23 s to 34 s (both of those: 36 k-points) on 4 vCPUs (Intel Xeon), summing to 1.8 min.", "Our DFT code, r²SCAN+U+rVV10 single point, 11 runs (spin-polarised, light settings): from 10 s (15 atoms, 144 k-points) to 70 s (60 atoms, 48 k-points) on 16 vCPUs (Intel Xeon), summing to 5.3 min.", "Our DFT code, r²SCAN+U+rVV10 search for the lowest filling of the orbitals, 2 runs (15 atoms, 9 k-points, spin-polarised, light settings): 33 to 49 s each on 4 vCPUs (Intel Xeon).", "Our DFT code, r²SCAN+U+rVV10 relaxation, 4 runs (spin-polarised): from 15 s (15 atoms, 288 k-points, 2 steps) to 52 s (30 atoms, 144 k-points, 2 steps) on 16 vCPUs (Intel Xeon), summing to 1.8 min.", "Our DFT code, r²SCAN+U+rVV10 single point with band energies, 2 runs (15 atoms, 288 k-points, spin-polarised): 36 s (bands at 20 k-points) and 50 s (bands at 103 k-points) on 16 vCPUs (Intel Xeon).", "Our DFT code, r²SCAN+U+rVV10 single point with density of states (15 atoms, 75 k-points, 600-point k-mesh for the density of states, spin-polarised): 25 s on 16 vCPUs (Intel Xeon).", "Our DFT code, r²SCAN+U+rVV10+SOC single point with density of states (15 atoms, 75 k-points, 600-point k-mesh for the density of states): 72 s on 16 vCPUs (Intel Xeon).", "Together these used 2.9 vCPU-hours."]}}